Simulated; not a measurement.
{"formula": "Y0.75Ca0.25B6", "space_group": "Pm-3m", "property": "random alloy", "of": {"alloy": "Y1-xCaxB6", "x": 0.25}, "method": {"name": "r²SCAN on a special quasirandom cell of 112 atoms, at 0 K and without the entropy of mixing", "program": "The DFT code, and icet 4.0 for the arrangement", "known_error": "We have no test on such alloys, and in our tests on eight alloys of two metals, the mixing energy missed the measured or fitted one by 17 meV per atom on average, and by 48 in Cu–Au."}, "notes": ["In our tests two codes' mixing energies differed by up to 1.3 meV per atom, which here would be 0.05 eV in the interaction parameter.", "Neither end member was found to have moments, and the cell was calculated without spin.", "The cell holds only 4 Ca atoms, so it is a rough stand-in for a random alloy.", "The distances are means over each shared site's 24 nearest atoms.", "The formation energy is relative to hcp Y (ferromagnetic in r²SCAN, unlike the real metal; the moments lower that metal by about 40 meV per Y atom), fcc Ca and α-rhombohedral B."], "structure": {"cell": {"a": 4.099}, "sites": [[{"Y": 0.75, "Ca": 0.25}, "1a", 0, 0, 0], ["B", "6f", 0.1995, 0.5, 0.5]], "relaxed_in": "r²SCAN", "starting_structure": "one between the relaxed YB6 and CaB6, both begun in the structure of YB6, which is a calculated one from the Materials Project"}, "values": {"mixing_energy_meV_per_atom": -6.5, "interaction_parameter_eV_per_shared_site": -0.242, "formation_energy_eV_per_atom": -0.473, "density_g_per_cm3": 3.41, "volume_Å3_per_atom": 9.84, "volume_above_vegards_law_percent": -0.2, "mean_nearest_neighbour_distances_Å": {"Y–B": 3.01, "Ca–B": 3.02}}, "ground_state": {"method": "r²SCAN", "program": "dft", "energy_above_hull_meV_per_atom": 5}, "notes_on_the_results": {"notes": ["Among measured and predicted phases the hull is of CaYB12 (P4/mmm), YB4 (P4/mbm) and YB12 (Fm-3m), and lies 11 meV per atom below the end members in this structure, from which the mixing energy is taken.", "The mixing energy takes the end members on the cell's own k-points, and would be −6.2 meV per atom with them on their usual meshes. In our tests on small cells of metals, the k-points left errors of up to 4 meV per atom in the mixing energy.", "The structure is the supercell's average, in YB6's symmetry, and the atoms lie up to 0.08 Å from its sites. A learned potential took the relaxation's first steps, and DFT finished it."]}, "run_times": {"this_property": ["r²SCAN single point, 4 runs (7 atoms): from 3 s (500 k-points, light settings) to 4 s (500 k-points, spin-polarised, light settings) on 4 vCPUs (AMD EPYC), summing to 15 s.", "r²SCAN relaxation (7 atoms, 9×9×9 k-mesh, 6 steps): 5 s on 4 vCPUs (AMD EPYC).", "r²SCAN single point with band energies (7 atoms, 686 k-points, bands at 140 k-points): 4 s on 4 vCPUs (AMD EPYC).", "The learned potential PET-MAD, first guess at the structure, which DFT may not use (7 atoms): 17 s on 4 vCPUs (AMD EPYC).", "r²SCAN single point, 6 runs (7 atoms): from 3 s (500 k-points, spin-polarised, light settings) to 8 s (12×12×12 k-mesh) on 4 vCPUs (AMD EPYC), summing to 32 s.", "r²SCAN single point (112 atoms, 108 k-points): 3.0 min on 16 vCPUs (AMD EPYC).", "r²SCAN relaxation (7 atoms, 9×9×9 k-mesh, 6 steps): 6 s on 4 vCPUs (AMD EPYC).", "r²SCAN relaxation (112 atoms, 60 k-points, 5 steps): 3.0 min on 16 vCPUs (AMD EPYC).", "r²SCAN single point with band energies, 4 runs (7 atoms, 686 k-points): from 4 s (bands at 119 k-points) to 6 s (bands at 346 k-points) on 4 vCPUs (AMD EPYC), summing to 18 s.", "The learned potential PET-MAD, relaxations of the shaken end members, with the choice of their supercell (112 atoms): 41 s on 4 vCPUs (Intel Xeon).", "icet and the learned potential PET-MAD, search for a special quasirandom structure, and its relaxation to start DFT from (112 atoms): 25 s on 4 vCPUs (Intel Xeon).", "Together these used 1.8 vCPU-hours.", "Its runs, timed or not, include those on its pure end members."]}}